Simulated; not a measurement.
{"formula": "Y5Sc5Sn6", "space_group": "Amm2", "property": "electric field gradients and quadrupole couplings", "method": {"name": "r²SCAN", "program": "dft", "known_error": "In our tests on 74 crystals, none a known magnet or with a U, 83 quadrupole couplings lay typically 10% from the measured ones, but small ones can be far off, and in four salts with nearly degenerate d orbitals Fe's Mössbauer splittings were mostly 1.6 to 3 times too large."}, "notes": ["The gradients are for atoms at rest. Vzz is the tensor's principal value of largest size. A coupling is the size of eQVzz/h, for the isotope's tabulated quadrupole moment Q (Stone, IAEA, INDC(NDS)-0833, 2021). A site's number counts its element's sites in the structure's order.", "Spin–orbit coupling is left out, which can move the gradients at and beside Sn. In our tests it moved some heavy elements' by next to nothing, and Bi's in Bi₂Se₃ by over half.", "The gradients are those of the magnetic state, whose order, uneven filling of the orbitals or slight distortion can give a site a gradient or an asymmetry that the structure's symmetry forbids. Where it makes a site's atoms differ, the largest is given. An NQR line leaves out the hyperfine field of that order, which would split it."], "caution": "The crystal's structure or ground state is in some doubt; see the notes after the results.", "structure": {"cell": {"a": 6.264, "b": 15.059, "c": 8.757}, "sites": [["Y", "2a", 0, 0, 0], ["Y", "4d", 0, 0.1189, 0.3644], ["Y", "4e", 0.5, 0.1199, 0.1241], ["Sc", "2b", 0.5, 0, 0.4876], ["Sc", "8f", 0.2506, 0.1672, 0.7441], ["Sn", "2a", 0, 0, 0.6437], ["Sn", "2b", 0.5, 0, 0.8397], ["Sn", "4d", 0, 0.2002, 0.0446], ["Sn", "4e", 0.5, 0.1955, 0.4457]], "relaxed_in": "r²SCAN", "starting_structure": "a guess, made by putting other elements into another crystal's structure, and relaxing or resizing it with learned potentials"}, "values": {"sites": {"Y1": {"Vzz_1e21_V_per_m2": -2.78, "asymmetry": 0.56}, "Y2": {"Vzz_1e21_V_per_m2": -3.06, "asymmetry": 0.31}, "Y3": {"Vzz_1e21_V_per_m2": -2.87, "asymmetry": 0.12}, "Sc1": {"Vzz_1e21_V_per_m2": -1.51, "asymmetry": 0.71, "Vzz_axis": "along b (towards a neighbouring Sn)", "isotope": "45Sc", "quadrupole_coupling_size_MHz": 8.05, "highest_NQR_line_MHz": 1.63}, "Sc2": {"Vzz_1e21_V_per_m2": -0.88, "asymmetry": 0.52, "Vzz_axis": "along a (towards a neighbouring Sc)", "isotope": "45Sc", "quadrupole_coupling_size_MHz": 4.66, "highest_NQR_line_MHz": 0.971}, "Sn1": {"Vzz_1e21_V_per_m2": 14.9, "asymmetry": 0.39}, "Sn2": {"Vzz_1e21_V_per_m2": 10.6, "asymmetry": 0.23}, "Sn3": {"Vzz_1e21_V_per_m2": 11.1, "asymmetry": 0.47}, "Sn4": {"Vzz_1e21_V_per_m2": 9.9, "asymmetry": 0.56}}}, "ground_state": {"method": "r²SCAN", "program": "dft", "energy_above_hull_meV_per_atom": 4, "magnetic_order": "ferromagnetic", "kind_of_order_is_decided_in_this_method": false}, "notes_on_the_results": {"notes": ["At Y1, Y2, Y3, Sn1, Sn2, Sn3 and Sn4, a coarser mesh of k-points may change the gradient by up to a quarter, or by 0.04 × 10²¹ V/m² where it is small.", "The remaining notes are on the crystal's structure and ground state.", "The magnetic order is undecided, since the lowest states are too close to rank with confidence. DFT often gives a metal weak moments that the real one lacks, so this one's may not be real."]}, "run_times": {"this_property": ["r²SCAN single point with electric field gradients, 2 runs (16 atoms, spin-polarised): 2.1 min (252 k-points) and 2.6 min (504 k-points) on 16 vCPUs (AMD EPYC)."]}}